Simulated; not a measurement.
{"formula": "PdB2O4", "space_group": "I-42d", "property": "doping limits", "method": {"name": "r²SCAN supercells of the charged native defects, at one k-point, corrected for their size, and set against HSE06's band edges", "program": "VASP 6.6.1, with our DFT code for the band edges and the permittivity, and pydefect 0.10.1 for the correction", "known_error": "Where two crystals' limits differed by 0.75 eV or more, the one with the lower value had reached the higher measured carrier density in 26 of 26 p-type pairs, mostly against three oxides, and 36 of 47 n-type ones, and in wide gaps the limits can be too hopeful by 0.7 eV or more."}, "notes": ["The limits are from vacancies of Pd, B and O; interstitial Pd, B and O; the antisites O on Pd, O on B, Pd on O, B on O and B on Pd. Of the sites of O, only three were calculated. Net charges are in brackets, with any spin. With its electrons paired, each is taken at its usual charges, or, if it has none, at growing charges of both signs, up to one that is too great for it, and beyond 4 only as far as its ions' full charges lead. Unpaired electrons are tried where one of those states has a level for them. A listed state needn't be the defect's stable one anywhere in the gap, and at a high charge may include carriers that the host traps beside it. The supercell has 126 atoms, and its images lie 11.7 Å apart. There, at one mean-value k-point, away from Γ, VASP relaxed 120 defect structures with PBEsol, and then, with r²SCAN, each defect's best at each charge that it held. A relaxation stops, often at its first step in the second functional, once it is predicted to gain under 4 meV more in the first or 8 meV in the second, and that gain is counted. One that runs out of steps may have up to 50 meV left. The size correction (after Kumagai and Oba) uses a static permittivity of 6.3 to 6.5 by axis.", "A limit is the Fermi level at which the first of these native defects costs nothing, and says nothing of whether a dopant dissolves or is shallow.", "The remaining notes are on the crystal's structure and ground state.", "In our tests on compounds of Rh, Ir, Pd, Pt or Au with oxygen or a halogen, the gap in r²SCAN was typically 30 to 50% narrower than HSE06's, which may itself be too wide."], "values": {"host_band_gap_eV": 2.92, "p_type_limit_above_valence_band_eV": -0.24, "n_type_limit_below_conduction_band_eV": null, "growth_for_these_limits": "the best for each doping"}, "structure": {"cell": {"a": 11.685, "c": 5.709}, "sites": [["Pd", "4a", 0, 0, 0], ["Pd", "8d", 0.4196, 0.25, 0.125], ["B", "8d", 0.9992, 0.25, 0.125], ["B", "16e", 0.1483, 0.6846, 0.4465], ["O", "8d", 0.2487, 0.25, 0.125], ["O", "8d", 0.5893, 0.25, 0.125], ["O", "16e", 0.0698, 0.6625, 0.248], ["O", "16e", 0.0736, 0.1872, 0.2913]], "relaxed_in": "r²SCAN", "starting_structure": "a measured one from the Crystallography Open Database"}, "ground_state": {"method": "r²SCAN", "program": "our DFT code", "energy_above_hull_meV_per_atom": 0, "magnetic_order": "none"}, "notes_on_the_results": {"notes": ["Aligned by the mean electrostatic potential, HSE06's valence-band top lies 1.04 eV below r²SCAN's, and its conduction-band bottom 0.71 eV above r²SCAN's, whose gap is 1.18 eV with the supercell's settings. In compounds of Pd, HSE06's gap may err either way, and the limits with it, which we haven't checked. The chemical potentials are bounded by the crystal's competing phases, calculated in our DFT code with r²SCAN at 0 K, and by O₂ at 1000 K and 1 bar, with free energies from CODATA and the NIST-JANAF tables. Any lower form of its own formula is ignored.", "p-type limit: −0.24 eV, counted from the valence-band top into the gap, and so inside the band. Only with the Fermi level there would interstitial Pd (+, spin 1/2) cost nothing. In a gap this wide, the error in that edge leaves it open whether p-type doping is hindered. This is in the growth that favours p-type doping most, with chemical potentials, counted from the elements at 0 K, of −0.14 eV for Pd, −4.71 eV for B and −1.10 eV for O, in equilibrium with O₂ gas at 1000 K and 1 bar and solid B₂O₃ from the Materials Project.", "In that growth, with the Fermi level at the valence-band top, the formation energies, in the order in which the donors would pin it, are 0.24 eV for interstitial Pd (+, spin 1/2), 0.99 eV for the O vacancy (2+), 2.90 eV for Pd on O (3+, spin 1/2), 1.82 eV for the O vacancy (+, spin 1/2), 3.76 eV for Pd on O (2+), 4.09 eV for interstitial B (2+, spin 1/2), 6.62 eV for B on O (3+), 2.82 eV for B on Pd (+), 7.08 eV for B on O (2+, spin 1/2), 4.35 eV for Pd on O (+, spin 1/2), 5.58 eV for interstitial B (+, spin 1), 6.83 eV for O on B (+) and 8.31 eV for B on O (+). For a lower form of interstitial B (+, spin 1) there is only a rough estimate from PBEsol, by which it would pin the Fermi level later. Interstitial Pd (+, spin 1/2) has 8 O at 2.64 to 3.19 Å and 6 Pd at 2.81 to 3.15 Å.", "n-type limit: not settled, since a calculation gave no energy for interstitial O (2−), which might pin first. The structures that did settle put it at 0.32 eV or more, counted from the conduction-band bottom into the gap. With the Fermi level at that value, the Pd vacancy (2−) costs nothing. This is with chemical potentials, counted from the elements at 0 K, of 0.00 eV for Pd, −4.50 eV for B and −1.24 eV for O, in equilibrium with elemental Pd and solid B₂O₃ from the Materials Project.", "In that growth, with the Fermi level at the conduction-band bottom, the formation energies, in the order in which the acceptors would pin it, are −0.63 eV for the Pd vacancy (2−), 2.99 eV for the B vacancy (3−), 2.69 eV for the B vacancy (2−, spin 1/2), 4.19 eV for O on Pd (2−), 3.30 eV for the B vacancy (−, spin 1), 6.69 eV for O on B (2−, spin 1/2), 3.81 eV for O on Pd (−, spin 1/2), 6.83 eV for O on B (−) and 9.15 eV for B on O (−). Where a defect costs more at a greater charge, by these energies it never takes that charge with the Fermi level in the gap. Around the Pd vacancy (2−), its 4 nearest O (at first 2.07 Å away) move about 0.1 Å outwards.", "Interstitial Pd (2+), interstitial B (3+), O on Pd (2+), O on Pd (+), O on B (3+), O on B (2+), Pd on O (4+), B on O (5+) and B on O (4+) are left out, since each doesn't hold that charge here, and takes electrons from the valence band or from distant atoms. O on Pd (4−), O on Pd (3−), O on B (3−), Pd on O (2−), Pd on O (−), B on O (3−) and B on O (2−) are left out, since each doesn't hold that charge here, and gives electrons to the conduction band or to distant atoms. Whether a defect holds a charge was tested only in PBEsol or r²SCAN, so a state that is left out might be held with the Fermi level between r²SCAN's band edge and HSE06's. The p-type limit lies beyond r²SCAN's own band edge, so such a state could pin the Fermi level sooner. One of the runs for each of O on Pd (2−) and Pd on O (2−) gave no usable energy, so a cheaper form may have been missed."]}, "run_times": {"this_property": ["Our DFT code, r²SCAN single point (42 atoms, 24 k-points): 22 s on 4 vCPUs (Intel Xeon).", "Our DFT code, HSE06 single point with band energies (42 atoms, 45 k-points, bands at 2 k-points): 4.4 min on 16 vCPUs (Intel Xeon).", "Our DFT code, r²SCAN single point with band energies (42 atoms, 45 k-points, bands at 4 k-points): 27 s on 4 vCPUs (Intel Xeon).", "Our DFT code, r²SCAN DFPT Γ-point phonons, permittivity and Born charges with their ground state (42 atoms, 81 k-points, further k-points of its own for the field's response): 5.7 min on 16 vCPUs (AMD EPYC).", "pydefect, finite-size charge corrections, 143 runs: 1 to 4 s each on 4 vCPUs, summing to 5.9 min.", "Its runs, timed or not, include those on the perfect crystal, and any on an element, but not those behind its hull of competing phases."]}}